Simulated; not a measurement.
{"formula": "CuZnIn2", "space_group": "Amm2", "property": "optical response and colour of a metal", "method": {"name": "r²SCAN", "program": "dft", "known_error": "In our tests on 21 metals, its reflectance near 633 nm missed the measured one by 4 percentage points in the median, but by 19 to 28 in copper, TiN and AuAl₂, and in an earlier test by 38 in VN."}, "notes": ["The spectrum is that of independent particles, without local fields or spin–orbit coupling. The free electrons' damping isn't calculated, but taken as 0.1 eV. The transitions between bands are smeared by 0.1 eV, and their lifetimes, which would smooth peaks and dips, are left out.", "A reflectance is a flat surface's at normal incidence, and the colour is that of its mirror reflection in daylight. They and ε are means over polarisations. The film is free-standing and has that mean ε, and the sunlight is AM1.5G. The sphere is far smaller than the wavelength, and a value for a range is a mean over photon energy.", "r²SCAN puts the filled d bands of Cu too high, so any transitions from them begin too low, in a true metal by some tenths of an eV.", "The lowest plasmon is taken as the first energy at which ε₁ rises through zero with an ε₂ under 2, or under 5 if that zero is sharp. The strongest peak of energy loss can lie far higher. Over 8 eV ε₁ often grazes zero, so the plasmon can be many eV wide, and another zero could have counted. Its energy hasn't been tested against measurement."], "structure": {"cell": {"a": 4.148, "b": 3.736, "c": 9.734}, "sites": [["Cu", "2a", 0, 0, 0], ["Zn", "2b", 0.5, 0, 0.144], ["In", "2a", 0, 0, 0.7224], ["In", "2b", 0.5, 0, 0.4251]], "relaxed_in": "r²SCAN", "starting_structure": "a calculated one from the Alexandria database"}, "values": {"unscreened_plasma_energy_of_free_electrons_eV": 8.82, "least_unscreened_plasma_energy_over_polarisations_eV": 8.08, "polarisation_of_plasmon_and_onset": "along b", "lowest_plasmon_eV": 11.58, "interband_onset_eV": null, "reflectance_percent": {"450 nm": 83, "550 nm": 83, "633 nm": 83, "650 nm": 82}, "permittivity_at_633_nm": {"ε1": -34, "ε2": 27}, "interband_ε2": {"0.5 eV": 63, "0.75 eV": 75, "1 eV": 36, "1.25 eV": 32, "1.5 eV": 35, "2 eV": 24, "3 eV": 7.4, "5 eV": 2.6}, "plasmonic_quality_−ε1/ε2_at_633_nm": 1.3, "colour_CIELAB": {"L*": 93, "a*": 0, "b*": 0, "C*": 0}, "sunlight_absorbed_by_an_opaque_piece_percent": 17, "daylight_through_a_10_nm_film_percent": 14, "width_of_hyperbolic_range_eV": 0.0, "absorption_of_a_small_sphere_in_water_um2_per_um3": {"400 to 700 nm": 6.5, "700 to 1350 nm": 2.0}, "mean_interband_ε2_from_800_to_2500_nm": 47}, "ground_state": {"method": "r²SCAN", "program": "dft", "energy_above_hull_meV_per_atom": 99, "magnetic_order": "none"}, "notes_on_the_results": {"notes": ["The free electrons' plasma energy is 8.82 eV (8.8 along a, 9.6 along b and 8.1 along c). The plasmon is given for light polarised along b, where the crystal conducts best. With the transitions between bands, the lowest plasmon lies at 11.58 eV, where that polarisation's ε₁ rises through zero and ε₂, with the free electrons' part, is 0.53.", "For light polarised along b, the ε₂ of the transitions between bands is already over 1 at 0.3 eV, the lowest energy that is looked at, so no onset is given. A clear window, in which it stays under 1 just above the plasmon, is looked for only where the plasmon lies under 5 eV.", "At 633 nm, depending on the polarisation, it reflects 81% along a, 88% along b and 80% along c, a contrast of 8 points.", "The absorption of a small sphere of it in water has no strong, clear peak between 0.5 and 5 eV, but rises to 107 μm² per μm³ by 5 eV. The sphere's plasmon needs ε₁ near −3.5 and a small ε₂.", "The remaining notes are on the crystal's structure and ground state.", "The crystal's relaxation began in space group Pm with 4 atoms in the primitive cell, and ended within 0.03 Å of the higher symmetry of space group Amm2."]}, "run_times": {"this_property": ["r²SCAN single point with independent-particle optics (4 atoms, 840 k-points, 420-point k-mesh for the optics, 53 bands, k·p interpolation between the k-points): 2.2 min on 4 vCPUs (Intel Xeon)."]}}